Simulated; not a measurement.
{"material": "amorphous SiO₂/largely crystalline HfO₂ with an oxide layer of 75% Y and 25% Mg", "family": "dipole layers between amorphous silica and largely crystalline hafnia", "design": {"dopant": "Mg", "codopant": "Y", "share": 75}, "added_cations_1e14_per_cm2": {"Mg": 1.81, "Y": 5.44}, "method": "Learned potentials made this structure. NEP89 quenched the two films, and PET-MAD relaxed them, and then, with every mass set to 25 u, melted the middle of the stack at 5000 K, held it at 3200 K for 4.5 ps, cooled it to 1400 K in 9 ps and then to 100 K, and relaxed it. r²SCAN at 500 eV (PAW, Γ point, dipole correction) then relaxed it for up to 12 steps, towards 0.12 eV/Å. Atoms tagged 0 stayed where the potentials put them, and those tagged 2 moved as one body. The undoped stacks' and crystalline oxides' values were calculated beforehand in the DFT code, with the same PAW files. A threshold shift is the vacuum step of a blank, which is the same stack with a layer of HfO₂, less this stack's.", "check_against_measurements": "This method missed its check: for six elements, differences between mean shifts were 0.32 V off, where 0.25 was allowed and predicting no change gives 0.44. That supports a large change's direction, and not its size. The other quantities are unchecked. Measured with Y alone, in other stacks: −0.14 V for 0.1 nm of its oxide, and −0.22 V for 0.7 nm (Zheng et al., IEEE Transactions on Electron Devices, 2022).", "limits": "There is no silicon channel, gate metal or fixed charge, and the layer was put at the interface by hand. The potentials have no explicit long-range electrostatics. PET-MAD's energies favour large dipoles more than r²SCAN's do, so it probably exaggerates differences between layers. The slab's free faces can set its gap. The melt's height is fixed by an assumed volume for each oxide, which the added thickness mostly repeats.", "note": "This is one small glass. Its step scatters from glass to glass by 0.6 to 1.2 V, depending on the layer, so only the mean of many is a prediction. A state's shares are as the DFT code divides it among the atoms, and another division would give other shares.", "zero_of_the_shifts": "The blank only adds HfO₂ to HfO₂, which should shift nothing, yet its vacuum step lies 0.26 ± 0.05 V from that of the stack with no layer, for an unknown cause. So the zero of these shifts is unsure by about that much, and those from the blank were mostly more negative than the measured ones.", "threshold_shift_of_all_cells_V": {"mean": -0.417, "standard_error": 0.074, "cells": 127, "mean_from_the_stack_with_no_layer": -0.151}, "r2SCAN": {"vacuum_step_hafnia_less_silica_eV": -1.126, "slab_gap_eV": 4.108, "highest_filled_state_shares": {"Si": 0.02, "O": 0.95, "Hf": 0.02, "Y": 0.01, "Mg": 0.0}, "lowest_empty_state_shares": {"Si": 0.0, "O": 0.39, "Hf": 0.61, "Y": 0.0, "Mg": 0.0}, "threshold_shift_V": -0.121, "largest_force_left_eV_per_angstrom": 0.081, "dopants": {"Mg": {"effective_coordination_number": 3.82, "oxygen_bond_angstrom": 1.936, "share_of_its_oxygens_on_Si": 0.83, "share_of_its_oxygens_on_Hf": 0.17}, "Y": {"effective_coordination_number": 5.2, "oxygen_bond_angstrom": 2.266, "share_of_its_oxygens_on_Si": 0.3, "share_of_its_oxygens_on_Hf": 0.74}}, "Si_O_Si_bridges": 43, "oxygens_on_one_Si": 10, "O_O_bonds": 0}, "structure_from_the_learned_potentials": {"cell_angstrom": [10.5, 10.5, 29.0], "elements": "Si O O O O O O Si O Si O O Si O Si Si O O O O O O O Si O Si Si Si O Si O O Si O Si O O O Si Si O O O O O O Si Si O O O O O O Si Si O O O O O Si Si O O O O Si O Si O Si Hf O O Hf O O Hf Hf Hf O O Hf O O Hf O O O O O O Hf Hf O O Hf O O O O O O O O Hf O O Hf O O Hf Hf O O Hf O O O O O O Hf O Hf O O O Hf O O O Hf Hf Hf Hf O O O O O Hf Hf Y Y O O Y Mg Y O O O O O Mg Y O Y O O O", "tags": "1110101010101110100110010101011000111110100101100001110011010011010000012111122211122211212122121112111211122212212212112221211112122121212122221111111111111111111", "positions_angstrom": [[7.101, 4.047, 11.86], [3.086, 10.182, 11.259], [2.085, 2.043, 11.872], [4.388, 4.452, 6.158], [3.326, 7.968, 9.876], [7.135, 4.186, 6.09], [4.51, 3.988, 16.04], [8.097, 5.47, 6.466], [7.156, 2.45, 12.341], [2.338, 1.19, 5.902], [6.416, 1.324, 9.914], [5.652, 2.505, 7.535], [4.872, 7.545, 9.713], [7.539, 3.971, 10.295], [0.512, 3.027, 15.889], [0.326, 8.301, 8.527], [8.11, 8.744, 11.427], [5.387, 7.601, 8.135], [7.51, 8.94, 7.069], [6.56, 0.014, 12.264], [3.518, 5.872, 12.816], [2.685, 3.723, 7.87], [7.8, 0.941, 7.659], [1.605, 3.422, 11.086], [9.202, 10.196, 5.513], [6.21, 1.372, 11.526], [0.176, 9.542, 5.845], [4.174, 5.174, 11.549], [9.549, 5.746, 5.765], [3.292, 1.273, 11.142], [7.624, 6.449, 10.205], [5.148, 8.707, 5.873], [6.307, 1.23, 8.307], [0.181, 9.492, 7.459], [2.326, 8.855, 10.773], [8.119, 4.731, 12.894], [9.473, 7.969, 9.344], [4.852, 6.073, 10.356], [7.369, 5.157, 9.21], [5.132, 10.328, 6.13], [0.712, 1.486, 15.459], [1.743, 5.409, 5.93], [5.978, 4.854, 8.372], [3.045, 4.218, 10.858], [0.517, 6.892, 7.737], [3.42, 1.671, 9.564], [0.365, 7.735, 12.994], [0.481, 6.482, 6.163], [0.49, 7.967, 5.377], [2.345, 2.781, 5.444], [3.814, 0.568, 5.584], [5.652, 8.548, 10.726], [1.188, 9.044, 9.662], [0.476, 4.208, 11.787], [2.765, 4.144, 6.3], [6.256, 7.944, 6.805], [5.549, 4.415, 12.062], [6.308, 10.424, 15.51], [8.501, 5.274, 8.041], [4.672, 1.693, 11.875], [6.557, 0.323, 5.467], [7.849, 10.387, 6.398], [6.599, 8.923, 11.983], [9.819, 6.996, 11.897], [1.267, 0.123, 5.272], [1.106, 2.818, 9.622], [5.297, 0.058, 7.755], [2.272, 2.344, 8.615], [1.971, 1.234, 7.486], [5.749, 4.013, 6.981], [7.004, 6.656, 6.186], [8.786, 7.493, 10.695], [9.918, 2.143, 23.292], [10.26, 3.004, 17.389], [7.004, 3.8, 20.041], [0.583, 5.461, 19.61], [9.854, 3.805, 19.836], [3.52, 3.892, 23.719], [2.078, 7.39, 22.197], [4.669, 5.64, 23.285], [3.263, 3.876, 17.67], [6.994, 7.327, 20.0], [9.891, 0.683, 19.292], [9.917, 5.642, 23.301], [5.918, 5.641, 21.7], [5.96, 0.39, 23.666], [0.661, 2.289, 19.506], [1.864, 3.899, 20.111], [8.769, 7.393, 23.728], [1.596, 9.388, 17.962], [8.772, 0.399, 23.727], [1.85, 0.442, 20.051], [8.77, 3.891, 23.722], [4.667, 9.138, 23.291], [0.511, 9.376, 19.644], [0.668, 9.136, 21.716], [4.597, 1.943, 17.775], [5.907, 5.542, 16.207], [7.116, 3.817, 15.814], [0.712, 3.894, 23.665], [2.579, 7.68, 16.15], [6.453, 8.296, 13.444], [7.222, 1.887, 17.928], [3.196, 9.139, 21.903], [9.527, 5.99, 18.406], [4.366, 7.339, 19.827], [2.899, 7.388, 18.144], [8.448, 2.144, 21.903], [0.712, 0.392, 23.666], [7.334, 7.392, 22.194], [1.971, 5.524, 18.138], [3.52, 7.39, 23.718], [9.919, 9.142, 23.303], [5.505, 5.604, 19.628], [8.447, 9.144, 21.916], [3.192, 5.641, 21.902], [8.288, 0.088, 18.214], [0.675, 2.141, 21.71], [4.52, 3.851, 19.41], [7.091, 0.361, 20.057], [0.666, 5.645, 21.714], [3.199, 2.139, 21.909], [5.961, 3.897, 23.666], [5.802, 2.083, 19.557], [3.521, 0.388, 23.722], [5.562, 9.067, 19.622], [4.415, 5.907, 17.724], [2.132, 2.171, 18.107], [10.056, 3.798, 14.798], [7.335, 0.394, 22.199], [1.491, 7.46, 19.871], [8.446, 5.644, 21.913], [5.96, 7.387, 23.662], [8.037, 7.323, 18.182], [7.332, 3.894, 22.194], [3.178, 0.398, 18.143], [4.667, 2.141, 23.298], [10.205, 8.86, 13.995], [5.921, 2.147, 21.715], [4.841, 6.752, 15.163], [0.711, 7.393, 23.675], [5.921, 9.137, 21.709], [2.082, 3.89, 22.193], [2.084, 0.39, 22.195], [0.906, 9.946, 15.769], [7.964, 8.973, 14.92], [9.202, 10.023, 16.505], [1.905, 3.93, 15.98], [5.786, 1.99, 16.034], [10.101, 5.075, 13.136], [4.616, 8.934, 15.681], [4.27, 9.002, 17.924], [4.55, 0.356, 19.721], [7.484, 7.204, 16.199], [6.876, 9.116, 18.075], [1.633, 8.294, 12.137], [8.269, 3.486, 14.343], [2.756, 5.837, 14.78], [6.861, 5.548, 18.085], [8.415, 3.905, 18.204], [0.784, 6.474, 13.914], [3.19, 0.076, 16.094], [9.285, 8.733, 18.949]]}, "structure_after_r2SCAN": {"cell_angstrom": [10.5, 10.5, 29.0], "elements": "Si O O O O O O Si O Si O O Si O Si Si O O O O O O O Si O Si Si Si O Si O O Si O Si O O O Si Si O O O O O O Si Si O O O O O O Si Si O O O O O Si Si O O O O Si O Si O Si Hf O O Hf O O Hf Hf Hf O O Hf O O Hf O O O O O O Hf Hf O O Hf O O O O O O O O Hf O O Hf O O Hf Hf O O Hf O O O O O O Hf O Hf O O O Hf O O O Hf Hf Hf Hf O O O O O Hf Hf Y Y O O Y Mg Y O O O O O Mg Y O Y O O O", "tags": "1110101010101110100110010101011000111110100101100001110011010011010000012111122211122211212122121112111211122212212212112221211112122121212122221111111111111111111", "positions_angstrom": [[7.042, 4.008, 11.793], [3.047, 10.122, 11.269], [2.176, 2.047, 11.871], [4.388, 4.452, 6.158], [3.34, 7.94, 9.822], [7.135, 4.186, 6.09], [4.429, 3.604, 15.653], [8.097, 5.47, 6.466], [7.157, 2.398, 12.302], [2.338, 1.19, 5.902], [6.436, 1.33, 9.896], [5.652, 2.505, 7.535], [4.881, 7.538, 9.67], [7.538, 3.925, 10.253], [0.458, 2.614, 15.526], [0.326, 8.301, 8.527], [8.049, 8.36, 11.734], [5.387, 7.601, 8.135], [7.51, 8.94, 7.069], [6.801, -0.071, 12.132], [3.393, 5.794, 12.614], [2.685, 3.723, 7.87], [7.8, 0.941, 7.659], [1.631, 3.373, 11.04], [9.202, 10.196, 5.513], [6.266, 1.273, 11.491], [0.176, 9.542, 5.845], [4.14, 5.113, 11.413], [9.549, 5.746, 5.765], [3.317, 1.202, 11.125], [7.608, 6.42, 10.153], [5.148, 8.707, 5.873], [6.307, 1.23, 8.307], [0.181, 9.492, 7.459], [2.345, 8.776, 10.756], [8.042, 4.678, 12.844], [9.414, 8.071, 9.344], [4.905, 6.085, 10.345], [7.369, 5.127, 9.188], [5.132, 10.328, 6.13], [0.644, 1.115, 14.984], [1.743, 5.409, 5.93], [5.978, 4.854, 8.372], [3.046, 4.165, 10.666], [0.517, 6.892, 7.737], [3.426, 1.634, 9.557], [0.437, 7.462, 12.815], [0.481, 6.482, 6.163], [0.49, 7.967, 5.377], [2.345, 2.781, 5.444], [3.814, 0.568, 5.584], [5.713, 8.63, 10.536], [1.184, 8.998, 9.682], [0.504, 4.134, 11.757], [2.765, 4.144, 6.3], [6.256, 7.944, 6.805], [5.471, 4.287, 11.954], [6.368, 10.078, 15.255], [8.501, 5.274, 8.041], [4.726, 1.481, 11.886], [6.557, 0.323, 5.467], [7.849, 10.387, 6.398], [6.506, 8.846, 11.91], [9.966, 6.805, 11.635], [1.267, 0.123, 5.272], [1.082, 2.738, 9.613], [5.297, 0.058, 7.755], [2.272, 2.344, 8.615], [1.971, 1.234, 7.486], [5.749, 4.013, 6.981], [7.004, 6.656, 6.186], [8.8, 7.405, 10.662], [9.828, 1.704, 22.844], [10.225, 2.521, 17.025], [6.948, 3.382, 19.6], [0.534, 5.035, 19.157], [9.796, 3.388, 19.409], [3.43, 3.453, 23.27], [1.987, 6.952, 21.749], [4.578, 5.201, 22.837], [3.19, 3.432, 17.302], [6.946, 6.893, 19.56], [9.824, 0.241, 18.861], [9.826, 5.204, 22.852], [5.828, 5.202, 21.252], [5.87, -0.049, 23.218], [0.579, 1.853, 19.05], [1.811, 3.461, 19.634], [8.678, 6.955, 23.279], [1.569, 8.962, 17.546], [8.681, -0.04, 23.278], [1.789, 0.012, 19.614], [8.679, 3.452, 23.274], [4.577, 8.699, 22.842], [0.448, 8.951, 19.201], [0.577, 8.697, 21.267], [4.54, 1.539, 17.384], [5.868, 5.097, 15.814], [7.06, 3.364, 15.459], [0.621, 3.455, 23.217], [2.61, 7.314, 15.776], [5.989, 8.277, 13.29], [7.17, 1.475, 17.531], [3.105, 8.7, 21.455], [9.502, 5.549, 17.941], [4.314, 6.926, 19.421], [2.883, 6.997, 17.763], [8.357, 1.705, 21.455], [0.621, -0.046, 23.217], [7.243, 6.954, 21.745], [1.939, 5.129, 17.692], [3.43, 6.952, 23.269], [9.828, 8.703, 22.854], [5.465, 5.195, 19.188], [8.356, 8.706, 21.468], [3.102, 5.202, 21.453], [8.209, -0.332, 17.779], [0.584, 1.703, 21.261], [4.474, 3.438, 19.002], [7.029, -0.098, 19.615], [0.576, 5.206, 21.265], [3.108, 1.701, 21.46], [5.871, 3.458, 23.217], [5.748, 1.669, 19.125], [3.43, -0.05, 23.273], [5.536, 8.648, 19.179], [4.388, 5.507, 17.325], [2.076, 1.719, 17.67], [9.953, 3.455, 14.545], [7.244, -0.045, 21.75], [1.438, 7.032, 19.447], [8.355, 5.205, 21.464], [5.87, 6.948, 23.213], [8.02, 6.891, 17.732], [7.241, 3.455, 21.745], [3.154, -0.032, 17.749], [4.576, 1.702, 22.849], [10.201, 8.592, 13.72], [5.83, 1.708, 21.267], [4.856, 6.34, 14.802], [0.62, 6.954, 23.227], [5.831, 8.698, 21.26], [1.992, 3.452, 21.744], [1.993, -0.049, 21.746], [0.923, 9.603, 15.379], [7.981, 8.639, 14.564], [9.192, 9.638, 16.108], [1.836, 3.503, 15.617], [5.701, 1.58, 15.627], [10.028, 4.86, 13.119], [4.618, 8.545, 15.207], [4.242, 8.603, 17.526], [4.507, -0.062, 19.316], [7.546, 6.808, 15.744], [6.837, 8.663, 17.62], [1.752, 8.101, 12.099], [8.213, 3.06, 13.99], [2.731, 5.459, 14.58], [6.839, 5.139, 17.65], [8.366, 3.478, 17.768], [0.755, 6.221, 13.783], [3.196, -0.301, 15.685], [9.232, 8.301, 18.516]]}, "run_times": ["melt and quench of 2 cells with the learned potential PET-MAD, 64 runs (163 atoms): 2,088 to 6,359 s each on 4 vCPUs (AMD EPYC, Intel Xeon).", "r²SCAN relaxation, 127 runs (163 atoms): 118 to 863 s each on 16 vCPUs (AMD EPYC, Intel Xeon).", "HSE06 single point, 4 runs (163 atoms): 732 to 803 s each on 16 vCPUs (AMD EPYC, Intel Xeon)."]}